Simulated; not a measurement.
{"formula": "Co2OF3", "space_group": "Cmcm", "property": "magnetic ground state among collinear orders", "method": {"name": "r²SCAN+U (U = 2.3 eV on Co)", "program": "dft", "known_error": "On oxides and halides with a U in our tests, it told rightly whether a magnet has a net moment or is an antiferromagnet in 158 of 184, missed measured ordered moments by 0.3 μB on average, and gave an order to 10 of 11 that really have none. Its competing phases and elements may have used any of our builds. Put on one zero, their energies agreed within 0.13 meV per atom in nine of ten, but about one magnetic run in fifty ended in another state."}, "notes": ["The moments are spins alone, and a site's is that within a sphere whose radius is about 0.4 of its atom's shortest bond.", "A label such as Co1 counts that element's sites, in the structure's order.", "In our tests on five chlorides and bromides, the gap in r²SCAN with a U was up to 1.5 eV too narrow. We have tested no fluoride, whose gap may be several eV too narrow."], "caution": "Some of these results are doubtful; see the notes after them.", "values": {"magnetic_order": "ferrimagnetic", "kind_of_order_is_decided_in_this_method": false, "net_moment_μB_per_formula_unit": 1.0, "magnetisation_T": 0.18, "site_moments_μB": {"Co1": -2.48, "Co2": -2.49, "Co3": 2.8, "O": 0.34, "F1": 0.07, "F3": 0.07}, "list_of_orders": [{"order": "the ground state's order (spins opposed in none of the Co3–Co3 pairs at 3.12 Å, none of the Co1–Co2 pairs at 3.13 Å, all of the Co2–Co3 pairs at 3.33 Å, all of the Co1–Co3 pairs at 3.72 Å, all of the Co2–Co3 pairs at 3.74 Å, all of the Co1–Co3 pairs at 3.75 Å, all of the Co2–Co3 pairs at 3.78 Å and none of the Co2–Co2 pairs at 6.25 Å)", "energy_meV_per_magnetic_atom": -75}, {"order": "spins opposed in none of the Co3–Co3 pairs at 3.12 Å, none of the Co1–Co2 pairs at 3.13 Å, all of the Co2–Co3 pairs at 3.33 Å, half of the Co1–Co3 pairs at 3.72 Å, none of the Co2–Co3 pairs at 3.74 Å, none of the Co1–Co3 pairs at 3.75 Å, all of the Co2–Co3 pairs at 3.78 Å and none of the Co2–Co2 pairs at 6.25 Å", "energy_meV_per_magnetic_atom": -65}, {"order": "spins opposed in half of the Co3–Co3 pairs at 3.12 Å, none of the Co1–Co2 pairs at 3.13 Å, 3/4 of the Co2–Co3 pairs at 3.33 Å, 3/4 of the Co1–Co3 pairs at 3.72 Å, 3/4 of the Co2–Co3 pairs at 3.74 Å, 3/4 of the Co1–Co3 pairs at 3.75 Å, 3/4 of the Co2–Co3 pairs at 3.78 Å and none of the Co2–Co2 pairs at 6.25 Å", "energy_meV_per_magnetic_atom": -60}, {"order": "spins opposed in all of the Co3–Co3 pairs at 3.12 Å, half of the Co1–Co2 pairs at 3.13 Å, half of the Co2–Co3 pairs at 3.33 Å, all of the Co1–Co3 pairs at 3.72 Å, half of the Co2–Co3 pairs at 3.74 Å, all of the Co1–Co3 pairs at 3.75 Å, half of the Co2–Co3 pairs at 3.78 Å and all of the Co2–Co2 pairs at 6.25 Å", "energy_meV_per_magnetic_atom": -56}, {"order": "parallel spins", "energy_meV_per_magnetic_atom": 0}]}, "structure": {"cell": {"a": 6.737, "b": 6.333, "c": 12.459}, "sites": [["Co", "4a", 0, 0, 0], ["Co", "4c", 0, -0.0007, 0.25], ["Co", "8f", 0, 0.4639, 0.1247], ["O", "8f", 0, 0.1899, 0.1241], ["F", "8e", 0.3061, 0, 0], ["F", "8f", 0, 0.2229, 0.6265], ["F", "8g", 0.1936, 0.4915, 0.25]], "relaxed_in": "r²SCAN+U (U = 2.3 eV on Co)", "starting_structure": "a calculated one from the Materials Project"}, "ground_state": {"method": "r²SCAN+U", "program": "dft", "energy_above_hull_meV_per_atom": 62}, "notes_on_the_results": {"notes": ["By their coarse meshes of k-points, the list's energies can be several meV off.", "Spins are parallel out to 3.14 Å, and opposed in all of the Co1–Co3 pairs at 3.32 Å and in all of the Co2–Co3 pairs at 3.33 Å.", "This is the lowest state found from 49 collinear starts. The list's distances and energies, per Co, are from rougher runs with fewer k-points, on the structure relaxed from parallel spins. With the two compared states relaxed and with the full k-points, this state lies 95 meV per Co below parallel spins. The list leaves out further states, from −55 up.", "The electrons with a U may settle in several states, and this is the lowest that a search found in this cell. The orbitals with a U have less symmetry than the starting structure, and the atoms were free to follow. A run that starts from free atoms' orbitals, with high parallel spins, ends instead in another insulating state. That lies 3 meV per atom above the lowest state that a search of the orbitals finds, with both on a starting guess that a learned potential had relaxed and DFT hadn't."]}}